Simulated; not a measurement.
{"formula": "Li4ZnTeO6", "space_group": "C2", "property": "electric field gradients and quadrupole couplings", "method": {"name": "r²SCAN", "program": "dft", "known_error": "In our tests on 74 crystals, 83 quadrupole couplings of various elements lay typically 10% from the measured ones, and within 25% four times in five, though small ones can be far off."}, "notes": ["The gradients are for atoms at rest. Vzz is the tensor's principal value of largest size. A coupling is the size of eQVzz/h, for the isotope's tabulated quadrupole moment Q (Stone, IAEA, INDC(NDS)-0833, 2021). A site's number counts its element's sites in the structure's order.", "Spin–orbit coupling is left out, which can move the gradients at and beside Te. In our tests it moved some heavy elements' by next to nothing, and Bi's in Bi₂Se₃ by over half.", "The remaining notes are on the crystal's structure and ground state.", "The gap in r²SCAN is typically 20 to 30% too narrow, by our tests."], "caution": "Some of these results are doubtful; see the notes after them.", "structure": {"cell": {"a": 5.196, "b": 8.915, "c": 5.14, "beta": 110.51}, "sites": [["Li", "2a", 0, 0, 0], ["Li", "2a", 0, 0.3248, 0], ["Li", "2a", 0, 0.6633, 0], ["Li", "2b", 0, 0.1623, 0.5], ["Zn", "2b", 0, 0.8303, 0.5], ["Te", "2b", 0, 0.4959, 0.5], ["O", "4c", 0.2285, 0.4946, 0.2751], ["O", "4c", 0.2267, 0.6509, 0.7359], ["O", "4c", 0.2342, 0.3443, 0.7356]], "relaxed_in": "r²SCAN", "starting_structure": "a calculated one from the Open Quantum Materials Database"}, "values": {"sites": {"Li1": {"Vzz_1e21_V_per_m2": 0.174, "asymmetry": 0.1, "isotope": "7Li", "quadrupole_coupling_size_MHz": 0.169, "highest_NQR_line_MHz": 0.085}, "Li2": {"Vzz_1e21_V_per_m2": 0.055, "asymmetry": 0.98, "isotope": "7Li", "quadrupole_coupling_size_MHz": 0.053, "highest_NQR_line_MHz": 0.03}, "Li3": {"Vzz_1e21_V_per_m2": -0.087, "asymmetry": 0.17, "isotope": "7Li", "quadrupole_coupling_size_MHz": 0.084, "highest_NQR_line_MHz": 0.042}, "Li4": {"Vzz_1e21_V_per_m2": 0.042, "asymmetry": 0.31, "isotope": "7Li", "quadrupole_coupling_size_MHz": 0.041, "highest_NQR_line_MHz": 0.021}, "Zn": {"Vzz_1e21_V_per_m2": 2.3, "asymmetry": 0.42, "Vzz_axis": "along c", "isotope": "67Zn", "quadrupole_coupling_size_MHz": 6.78, "highest_NQR_line_MHz": 1.97}, "Te": {"Vzz_1e21_V_per_m2": -2.02, "asymmetry": 0.01}, "O1": {"Vzz_1e21_V_per_m2": 10.1, "asymmetry": 0.4, "isotope": "17O", "quadrupole_coupling_size_MHz": 6.24, "highest_NQR_line_MHz": 1.82}, "O2": {"Vzz_1e21_V_per_m2": 9.65, "asymmetry": 0.41, "isotope": "17O", "quadrupole_coupling_size_MHz": 5.97, "highest_NQR_line_MHz": 1.74}, "O3": {"Vzz_1e21_V_per_m2": 9.83, "asymmetry": 0.35, "isotope": "17O", "quadrupole_coupling_size_MHz": 6.09, "highest_NQR_line_MHz": 1.78}}}, "ground_state": {"method": "r²SCAN", "program": "dft", "energy_above_hull_meV_per_atom": 0, "magnetic_order": "none"}, "notes_on_the_results": {"notes": ["Where the asymmetry is near 1, Vzz's sign and axis say little."]}, "run_times": {"this_property": ["r²SCAN single point with electric field gradients (12 atoms, 392 k-points): 42 s on 4 vCPUs (Intel Xeon)."]}}